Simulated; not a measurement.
{"formula": "Ge2Sb2Se5", "space_group": "P-3m1", "property": "point defect", "of": {"defect": "Sb vacancy"}, "method": {"name": "HSE06 supercell at one k-point, with the atoms held where r²SCAN+rVV10 left them after a search in PBEsol, and corrected for its size", "program": "VASP 6.6.1, with our DFT code for the band gap and the permittivities, and pydefect 0.10.1 for the correction", "known_error": "This sort of defect wasn't checked systematically, but donors' levels deeper than 0.1 eV were 0.3 eV from measured ones on average, and anion vacancies' 0.5 eV."}, "notes": ["At a charge of −1 or above, the vacancy's holes can bond the anions around it in many ways. So further starting structures brought those anions together, or moved one towards the empty site. The most promising new structures, if any, were also relaxed in r²SCAN+rVV10, and count where it finds them clearly lower. A still lower one isn't ruled out.", "A shallow level's depth isn't the hybrid's own, since the model takes its mass and permittivity from the study in r²SCAN."], "caution": "Some of these results are doubtful; see the notes after them.", "structure": {"cell": {"a": 3.997, "c": 16.174}, "sites": [["Ge", "2d", "1/3", "2/3", 0.0998], ["Sb", "2c", 0, 0, 0.3156], ["Se", "1a", 0, 0, 0], ["Se", "2d", "1/3", "2/3", 0.4114], ["Se", "2d", "1/3", "2/3", 0.8027]], "relaxed_in": "r²SCAN+rVV10", "starting_structure": "a calculated one, made by putting other elements into a structure from the Materials Project or the Crystallography Open Database and relaxing it with the learned potential PET-OMat"}, "values": {"host_band_gap_eV": 0.46, "stable_charges": [0, -1, -2, -3], "transition_levels": [{"charges": "0/-1", "above_valence_band_eV": 0.0, "below_conduction_band_eV": 0.46, "kind": "shallow acceptor"}, {"charges": "-1/-2", "above_valence_band_eV": 0.0, "below_conduction_band_eV": 0.46, "kind": "shallow acceptor"}, {"charges": "-2/-3", "above_valence_band_eV": 0.0, "below_conduction_band_eV": 0.46, "kind": "shallow acceptor"}]}, "ground_state": {"method": "r²SCAN+rVV10", "program": "our DFT code", "energy_above_hull_meV_per_atom": 41, "magnetic_order": "none"}, "notes_on_the_results": {"notes": ["Charges from +1 to −3 were calculated, in a supercell of 63 atoms whose images lie 10.6 Å apart. There, at one mean-value k-point, away from Γ, VASP relaxed 23 defect structures with PBEsol, and then, with r²SCAN+rVV10, the best at each charge that the defect held. A relaxation stops, often at its first step in the second functional, once it is predicted to gain under 4 meV more in the first or 8 meV in the second, and that gain is counted. One that runs out of steps may have up to 50 meV left. The size correction (after Kumagai and Oba) uses a static permittivity taken as 29 to over 200 by axis. In our DFT code's perturbation theory with r²SCAN a polar vibration is imaginary, at 64i cm⁻¹, perhaps only for want of k-points, and that vibration is taken as real and very soft. That functional gives this crystal a direct gap of only 0.33 eV, so the permittivity is a rough one, from a coarse k-mesh that avoids the points of high symmetry.", "VASP then ran HSE06 on two of the defect's structures and on the perfect cell, with the atoms held. Those are the states that were stable in r²SCAN or might become so, and the hybrid hasn't tested any other charge. The valence-band top is the perfect cell's highest level, moved by r²SCAN's step from its k-point to the true top, and the gap of 0.5 eV is HSE06's by our DFT code. These values leave out spin–orbit coupling, which narrows the ground state's gap by 0.07 eV.", "As the Fermi level rises through the gap, the defect's charge goes from 0 to −1, then −2, then −3. (0/−1) is shallow: no deeper state of its hole was found, and a hydrogen-like model with a calculated band mass of 0.21 free-electron masses binds it by under 0.01 eV. (−1/−2) is shallow: no deeper state of its hole was found, and a hydrogen-like model with a calculated band mass of 0.21 free-electron masses binds it by under 0.01 eV. (−2/−3) is shallow: no deeper state of its hole was found, and a hydrogen-like model with a calculated band mass of 0.21 free-electron masses binds it by under 0.01 eV. No positive state was found to be stable in the gap.", "Counting from the valence-band top, the study from r²SCAN+rVV10's energies, in the same gap, has (0/−1) shallow, under 0.01 eV from the valence-band top by a hydrogen-like model; (−1/−2) shallow, under 0.01 eV from the valence-band top by a hydrogen-like model; (−2/−3) shallow, under 0.01 eV from the valence-band top by a hydrogen-like model.", "At a charge of −3, its 6 nearest Se (at first 2.78 to 3.00 Å away) move by under 0.05 Å on average.", "In HSE06 some of the charge is in a band at a charge of −2, so that state is left out.", "These further numbers aren't settled. A state at a charge of −2 isn't counted, since some of the charge is in a band. If it is counted, then by HSE06's own states, at −2 and −3, (−2/−3) lies 0.43 eV inside the valence band. The energy of so spread a hole depends on the cell. At its one k-point, the perfect crystal's highest filled level lies 0.26 eV below the valence-band top, and the hole gains up to 0.08 eV by exchange with itself.", "The remaining notes are on the crystal's structure and ground state.", "In r²SCAN+rVV10, a gap as narrow as this crystal's is often half the real one, or less."]}, "run_times": {"this_property": ["Our DFT code, r²SCAN single point, 2 runs (9 atoms): 6 s (72 k-points) and 9 s (225 k-points) on 4 vCPUs (AMD EPYC).", "Our DFT code, r²SCAN single point with band energies, 4 runs (9 atoms, 144 k-points): from 8 s (bands at 4 k-points) to 16 s (bands at 95 k-points) on 4 vCPUs (AMD EPYC), summing to 43 s.", "Our DFT code, HSE06 single point with band energies (9 atoms, 98 k-points, bands at 3 k-points): 82 s on 16 vCPUs (AMD EPYC).", "Our DFT code, r²SCAN DFPT permittivity and Born charges with their ground state (9 atoms, 36 k-points): 7.1 min on 4 vCPUs (AMD EPYC).", "Our DFT code, r²SCAN DFPT Γ-point phonons with their ground state (9 atoms, 36 k-points): 4.0 min on 16 vCPUs (AMD EPYC).", "pydefect, finite-size charge corrections, 26 runs: 2 to 5 s each on 4 vCPUs, summing to 60 s.", "Its runs, timed or not, include those on the perfect crystal, and the semilocal search for the defect's structures."]}}